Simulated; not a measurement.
{"material": "ScNi₅ on Si(001)", "family": "metallic compounds on silicon and germanium", "design": {"semiconductor": "Si", "face": "(001)", "contact": "ScNi5"}, "name": "ScNi₅ on Si(001)", "semiconductor": "Si", "semiconductor_face": "(001)", "contact": "ScNi5", "contact_structure": "relaxed from COD 1523295", "contact_space_group": "P6/mmm", "spin": "collinear, started from parallel moments", "terminating_element": null, "segregated_element": null, "method": "Periodic cells of alternating semiconductor and contact, each with two interfaces and its own orientation of the contact, which takes the strain. The learned potential PET-MAD chose each cell's endings and arrangement. Our DFT code then relaxed all but the semiconductor's middle in r²SCAN (PAW, 480 eV). A barrier joins r²SCAN's Fermi level to the bulk's HSE06 band edges through the electrostatic potential in that middle, with spin–orbit coupling in the valence edge. It and the interface energy are means of the cell's two interfaces. The interface energy is against the bulk semiconductor and the strained contact, whose strain energy is r²SCAN's, at the chemical potentials given, which are in the middle of any range that is left free, and against the pure element for any added atoms. What any stress in that crystal adds to their difference is taken out. The comparison with measurements doesn't test that strain energy. The interface energy with no reservoir has each cell at the potentials that favour it least, of those that the two crystals allow. A relaxation has settled once its forces are under 0.12 eV/Å and the next step promises under 0.03 eV, or once they are under 0.35 eV/Å and two steps have gained under 0.03 eV.", "check_against_measurements": {"summary": "This method failed its comparison with measurements on such contacts. Against published barriers of 12 compound contacts on Si and Ge, half of them sputtered nitrides and most with one reading, it was 0.30 eV off (root mean square). The difference between two contacts was 0.36 eV off, which is worse than the 0.26 eV of predicting none, and had the right sign in only 7 of 18 pairs that differ by 0.2 eV or more. Three of the nitrides, including the worst miss, had an amorphous layer at the interface, which the calculation lacks, but it fails without them too. SiGe and interface energies are unchecked. So these values are this method's, and aren't known to be a real contact's.", "properties": {}}, "notes": ["every interface is clean and at 0 K; the search lets the outer 3 to 4 Å of each crystal mix, which for a reactive metal can take up most or all of the contact, as that may be only 11 Å thick", "the search is short and can miss the lowest arrangement, and the barriers have no image lowering or band bending", "the k-mesh is shifted to leave out the zone's centre, so states at a band's very edge aren't sampled; a negative barrier means that the Fermi level lies in the band, and its size is rough", "VASP supplied the band edges' small steps from the k-mesh to the true extrema, and the spin–orbit shift"], "caution": "Some of these results are doubtful; see the notes after them.", "electron_barrier_eV": 0.27, "hole_barrier_eV": 0.85, "hse06_band_gap_eV": 1.12, "interface_energy_J_per_m2": -1.16, "interface_energy_with_no_reservoir_J_per_m2": -0.88, "values_are": "means over the cells", "cells_without_a_result": 0, "barrier_standard_error_eV": 0.1, "barrier_standard_error_is": "from the difference between a cell's two interfaces", "chemical_potentials_against_the_elements_eV": {"Si": 0.0, "Sc": -0.8, "Ni": -0.16}, "cells": [{"contact_face": "(11-20)", "contact_strains_percent": [-1.7, -5.6], "area_angstrom2": 59.2, "formula": "Ni54Sc15Si64", "electron_barrier_eV": 0.27, "hole_barrier_eV": 0.85, "interface_energy_J_per_m2": -1.23, "rough_electron_barriers_at_the_semiconductors_upper_and_lower_faces_from_the_field_in_its_middle_eV": [0.02, 0.52], "depth_of_the_deepest_atom_whose_bonding_differs_from_the_bulks_angstrom": 4.1, "k_mesh": [4, 4, 1], "largest_force_eV_per_angstrom": 0.028, "relaxation_settled": true, "thickest_mixed_layer_angstrom": 2.9, "contact_atoms": 69, "contact_atoms_over_3.6_angstrom_from_the_semiconductors": 30, "structure_from_the_learned_potential": {"lattice_angstrom": [[7.693, 0.0, 0.0], [0.0, 7.693, 0.0], [-0.033, 0.014, 34.618]], "species": ["Ni", "Ni", "Ni", "Sc", "Sc", "Ni", "Ni", "Ni", "Ni", "Ni", "Ni", "Si", "Sc", "Sc", "Si", "Ni", "Ni", "Ni", "Ni", "Si", "Ni", "Si", "Si", "Sc", "Si", "Si", "Si", "Si", "Si", "Si", "Si", "Si", "Si", "Si", "Si", "Si", "Si", "Si", "Si", "Si", "Si", "Si", "Si", "Si", "Si", "Si", "Si", "Si", "Si", "Si", "Si", "Si", "Si", "Si", "Si", "Si", "Si", "Si", "Si", "Si", "Si", "Si", "Si", "Si", "Si", "Si", "Si", "Si", "Si", "Si", "Si", "Si", "Si", "Si", "Si", "Si", "Si", "Si", "Si", "Si", "Sc", "Sc", "Sc", "Si", "Ni", "Ni", "Ni", "Ni", "Ni", "Ni", "Ni", "Sc", "Si", "Ni", "Ni", "Si", "Ni", "Ni", "Ni", "Ni", "Sc", "Ni", "Ni", "Ni", "Sc", "Ni", "Ni", "Ni", "Ni", "Ni", "Ni", "Ni", "Ni", "Sc", "Sc", "Ni", "Ni", "Ni", "Ni", "Ni", "Ni", "Ni", "Ni", "Ni", "Ni", "Sc", "Sc", "Ni", "Ni", "Ni", "Ni", "Ni", "Ni"], "cartesian_positions_angstrom": [[5.784, 6.617, -13.821], [3.849, 0.239, -13.836], [1.913, 6.619, -13.835], [1.968, 4.119, -13.759], [5.734, 4.118, -13.771], [5.791, 1.595, -13.736], [1.907, 1.593, -13.748], [7.695, 0.235, -13.554], [3.847, 5.964, -12.566], [3.847, 2.135, -12.527], [7.697, 5.792, -12.514], [7.695, 2.272, -12.42], [2.049, 0.199, -11.637], [5.651, 0.2, -11.63], [3.85, 4.055, -11.446], [1.907, 2.782, -11.158], [5.788, 2.783, -11.158], [1.932, 5.322, -11.014], [5.767, 5.324, -11.016], [7.696, 6.585, -10.328], [7.695, 1.26, -10.274], [3.85, 6.278, -10.213], [3.85, 1.789, -10.197], [7.695, 3.895, -9.786], [1.793, 1.873, -8.952], [5.906, 1.873, -8.95], [1.931, 5.801, -8.801], [5.774, 5.799, -8.801], [1.92, 3.805, -7.501], [5.777, 3.803, -7.502], [1.919, 0.031, -7.468], [5.78, 0.028, -7.47], [3.849, 3.837, -6.139], [3.85, 0.008, -6.12], [0.0, 3.846, -6.118], [0.002, 0.006, -6.111], [3.846, 5.77, -4.76], [3.846, 1.923, -4.76], [0.0, 5.77, -4.76], [0.0, 1.923, -4.76], [5.77, 1.923, -3.4], [5.77, 5.77, -3.4], [1.923, 1.923, -3.4], [1.923, 5.77, -3.4], [5.77, 3.846, -2.04], [5.77, 7.693, -2.04], [1.923, 3.846, -2.04], [1.923, 7.693, -2.04], [0.0, 0.0, -0.68], [0.0, 3.846, -0.68], [3.846, 0.0, -0.68], [3.846, 3.846, -0.68], [0.0, 1.923, 0.68], [0.0, 5.77, 0.68], [3.846, 1.923, 0.68], [3.846, 5.77, 0.68], [1.923, 5.77, 2.04], [1.923, 1.923, 2.04], [5.77, 5.77, 2.04], [5.77, 1.923, 2.04], [1.923, 7.693, 3.4], [1.923, 3.846, 3.4], [5.77, 7.693, 3.4], [5.77, 3.846, 3.4], [3.846, 3.846, 4.76], [3.846, 0.0, 4.76], [0.0, 3.846, 4.76], [0.0, 0.0, 4.76], [3.874, 5.767, 6.132], [3.89, 1.92, 6.119], [7.665, 5.791, 6.113], [7.676, 1.904, 6.106], [1.915, 1.82, 7.388], [1.91, 5.866, 7.415], [5.818, 1.875, 7.525], [5.783, 5.818, 7.533], [1.781, 3.798, 8.663], [5.886, 3.789, 9.029], [1.925, 0.119, 9.166], [5.722, 0.102, 9.198], [3.777, 2.262, 9.388], [0.05, 5.712, 9.411], [3.779, 5.576, 9.46], [0.144, 2.576, 10.139], [7.624, 0.347, 10.429], [3.887, 0.169, 10.628], [5.766, 1.77, 11.048], [1.91, 1.435, 11.102], [5.807, 6.544, 11.155], [1.837, 6.696, 11.172], [6.805, 4.178, 11.281], [1.942, 4.048, 11.539], [4.658, 3.976, 11.573], [3.772, 6.033, 12.255], [3.758, 2.021, 12.344], [0.012, 6.126, 12.317], [0.049, 2.015, 12.422], [5.75, 5.365, 13.342], [5.749, 2.851, 13.403], [0.032, 4.105, 13.567], [5.68, 0.288, 13.62], [1.883, 5.524, 13.625], [3.753, 4.098, 13.645], [1.896, 2.742, 13.748], [1.963, 0.289, 13.683], [3.896, 2.168, 14.813], [7.59, 2.204, 14.838], [3.886, 6.07, 14.74], [7.589, 6.118, 14.702], [1.894, 1.585, 16.022], [5.741, 1.535, 16.091], [3.803, 0.258, 16.024], [7.678, 0.27, 16.041], [1.868, 4.116, 16.05], [5.753, 4.109, 15.938], [1.89, 6.636, 15.963], [5.742, 6.678, 16.037], [3.806, 6.009, 17.183], [7.672, 5.996, 17.177], [3.809, 2.171, 17.248], [7.671, 2.187, 17.275], [1.89, 5.404, 18.422], [5.742, 5.396, 18.381], [3.815, 4.106, 18.408], [7.663, 4.115, 18.484], [1.892, 0.266, 18.403], [5.749, 0.265, 18.438], [1.89, 2.818, 18.472], [5.743, 2.824, 18.438], [3.822, 2.22, 19.67], [7.658, 2.202, 19.728], [3.823, 6.016, 19.609], [7.656, 6.082, 19.625]]}, "structure_relaxed_in_r2scan": {"lattice_angstrom": [[7.693, 0.0, 0.0], [0.0, 7.693, 0.0], [-0.052, 0.005, 34.748]], "species": ["Ni", "Ni", "Ni", "Sc", "Sc", "Ni", "Ni", "Ni", "Ni", "Ni", "Ni", "Si", "Sc", "Sc", "Si", "Ni", "Ni", "Ni", "Ni", "Si", "Ni", "Si", "Si", "Sc", "Si", "Si", "Si", "Si", "Si", "Si", "Si", "Si", "Si", "Si", "Si", "Si", "Si", "Si", "Si", "Si", "Si", "Si", "Si", "Si", "Si", "Si", "Si", "Si", "Si", "Si", "Si", "Si", "Si", "Si", "Si", "Si", "Si", "Si", "Si", "Si", "Si", "Si", "Si", "Si", "Si", "Si", "Si", "Si", "Si", "Si", "Si", "Si", "Si", "Si", "Si", "Si", "Si", "Si", "Si", "Si", "Sc", "Sc", "Sc", "Si", "Ni", "Ni", "Ni", "Ni", "Ni", "Ni", "Ni", "Sc", "Si", "Ni", "Ni", "Si", "Ni", "Ni", "Ni", "Ni", "Sc", "Ni", "Ni", "Ni", "Sc", "Ni", "Ni", "Ni", "Ni", "Ni", "Ni", "Ni", "Ni", "Sc", "Sc", "Ni", "Ni", "Ni", "Ni", "Ni", "Ni", "Ni", "Ni", "Ni", "Ni", "Sc", "Sc", "Ni", "Ni", "Ni", "Ni", "Ni", "Ni"], "cartesian_positions_angstrom": [[5.781, 6.626, -13.867], [3.849, 0.23, -13.853], [1.918, 6.629, -13.89], [1.961, 4.115, -13.759], [5.734, 4.115, -13.779], [5.791, 1.578, -13.778], [1.908, 1.577, -13.799], [7.697, 0.232, -13.648], [3.845, 5.935, -12.614], [3.845, 2.142, -12.579], [7.698, 5.833, -12.53], [7.696, 2.229, -12.44], [2.046, 0.169, -11.685], [5.649, 0.171, -11.673], [3.848, 4.034, -11.438], [1.905, 2.751, -11.167], [5.789, 2.751, -11.17], [1.923, 5.299, -11.028], [5.774, 5.301, -11.034], [7.697, 6.581, -10.295], [7.695, 1.264, -10.287], [3.846, 6.27, -10.226], [3.846, 1.757, -10.226], [7.694, 3.889, -9.775], [1.785, 1.866, -8.961], [5.91, 1.867, -8.964], [1.918, 5.811, -8.808], [5.777, 5.812, -8.813], [1.91, 3.799, -7.506], [5.783, 3.8, -7.508], [1.921, 0.04, -7.471], [5.773, 0.04, -7.473], [3.847, 3.837, -6.149], [3.847, 0.006, -6.118], [0.0, 3.847, -6.115], [0.0, 0.008, -6.116], [3.846, 5.77, -4.76], [3.846, 1.923, -4.76], [0.0, 5.77, -4.76], [0.0, 1.923, -4.76], [5.77, 1.923, -3.4], [5.77, 5.77, -3.4], [1.923, 1.923, -3.4], [1.923, 5.77, -3.4], [5.77, 3.846, -2.04], [5.77, 7.693, -2.04], [1.923, 3.846, -2.04], [1.923, 7.693, -2.04], [0.0, 0.0, -0.68], [0.0, 3.846, -0.68], [3.846, 0.0, -0.68], [3.846, 3.846, -0.68], [0.0, 1.923, 0.68], [0.0, 5.77, 0.68], [3.846, 1.923, 0.68], [3.846, 5.77, 0.68], [1.923, 5.77, 2.04], [1.923, 1.923, 2.04], [5.77, 5.77, 2.04], [5.77, 1.923, 2.04], [1.923, 7.693, 3.4], [1.923, 3.846, 3.4], [5.77, 7.693, 3.4], [5.77, 3.846, 3.4], [3.846, 3.846, 4.76], [3.846, 0.0, 4.76], [0.0, 3.846, 4.76], [0.0, 0.0, 4.76], [3.88, 5.772, 6.111], [3.885, 1.923, 6.119], [7.691, 5.796, 6.113], [7.691, 1.9, 6.112], [1.925, 1.837, 7.426], [1.947, 5.892, 7.425], [5.818, 1.857, 7.518], [5.785, 5.845, 7.506], [1.832, 3.829, 8.706], [5.907, 3.818, 8.917], [1.964, 0.124, 9.173], [5.714, 0.107, 9.195], [3.819, 2.295, 9.478], [0.076, 5.72, 9.426], [3.84, 5.535, 9.563], [0.1, 2.626, 10.142], [7.652, 0.407, 10.314], [3.844, 0.151, 10.588], [5.75, 1.656, 11.173], [1.891, 1.455, 11.14], [5.833, 6.688, 11.24], [1.809, 6.709, 11.216], [6.688, 4.217, 11.21], [1.886, 4.036, 11.579], [4.594, 3.906, 11.679], [3.764, 6.063, 12.316], [3.731, 1.939, 12.431], [-0.003, 6.092, 12.341], [0.022, 1.971, 12.462], [5.728, 5.347, 13.357], [5.722, 2.814, 13.475], [-0.003, 4.074, 13.562], [5.664, 0.268, 13.737], [1.86, 5.505, 13.662], [3.722, 4.086, 13.708], [1.872, 2.728, 13.78], [1.928, 0.275, 13.765], [3.858, 2.179, 14.908], [7.585, 2.21, 14.91], [3.87, 6.031, 14.826], [7.566, 6.053, 14.778], [1.873, 1.571, 16.104], [5.724, 1.53, 16.159], [3.782, 0.244, 16.074], [7.659, 0.254, 16.061], [1.834, 4.101, 16.115], [5.729, 4.101, 16.003], [1.869, 6.616, 16.031], [5.725, 6.667, 16.119], [3.782, 6.012, 17.271], [7.657, 6.02, 17.272], [3.788, 2.146, 17.336], [7.654, 2.144, 17.361], [1.871, 5.382, 18.511], [5.725, 5.381, 18.459], [3.798, 4.091, 18.483], [7.643, 4.102, 18.516], [1.873, 0.25, 18.493], [5.726, 0.251, 18.536], [1.87, 2.806, 18.568], [5.727, 2.806, 18.526], [3.807, 2.207, 19.758], [7.638, 2.258, 19.848], [3.808, 5.99, 19.699], [7.636, 6.015, 19.731]]}}, {"contact_face": "(11-21)", "contact_strains_percent": [5.6, -5.8], "area_angstrom2": 74.0, "formula": "Ni55Sc15Si85", "electron_barrier_eV": 0.17, "hole_barrier_eV": 0.95, "interface_energy_J_per_m2": -1.27, "rough_electron_barriers_at_the_semiconductors_upper_and_lower_faces_from_the_field_in_its_middle_eV": [0.08, 0.26], "depth_of_the_deepest_atom_whose_bonding_differs_from_the_bulks_angstrom": 5.5, "k_mesh": [4, 4, 1], "largest_force_eV_per_angstrom": 0.072, "relaxation_settled": true, "thickest_mixed_layer_angstrom": 4.5, "contact_atoms": 70, "contact_atoms_over_3.6_angstrom_from_the_semiconductors": 17, "structure_from_the_learned_potential": {"lattice_angstrom": [[3.846, 7.693, 0.0], [-7.693, 3.846, 0.0], [-1.704, -2.803, 33.052]], "species": ["Sc", "Ni", "Ni", "Ni", "Ni", "Ni", "Sc", "Ni", "Ni", "Sc", "Ni", "Ni", "Si", "Si", "Ni", "Ni", "Si", "Si", "Ni", "Ni", "Ni", "Sc", "Ni", "Ni", "Ni", "Si", "Ni", "Si", "Si", "Ni", "Si", "Si", "Si", "Ni", "Sc", "Si", "Si", "Si", "Si", "Si", "Si", "Si", "Si", "Si", "Si", "Si", "Si", "Si", "Si", "Si", "Si", "Si", "Si", "Si", "Si", "Si", "Si", "Si", "Si", "Si", "Si", "Si", "Si", "Si", "Si", "Si", "Si", "Si", "Si", "Si", "Si", "Si", "Si", "Si", "Si", "Si", "Si", "Si", "Si", "Si", "Si", "Si", "Si", "Si", "Si", "Si", "Si", "Si", "Si", "Si", "Si", "Si", "Si", "Si", "Si", "Si", "Si", "Si", "Si", "Si", "Sc", "Sc", "Si", "Si", "Si", "Si", "Ni", "Ni", "Ni", "Ni", "Ni", "Si", "Si", "Si", "Sc", "Si", "Sc", "Ni", "Ni", "Ni", "Ni", "Ni", "Ni", "Si", "Ni", "Si", "Ni", "Sc", "Sc", "Ni", "Ni", "Sc", "Sc", "Ni", "Ni", "Ni", "Ni", "Ni", "Ni", "Ni", "Ni", "Ni", "Ni", "Sc", "Sc", "Ni", "Ni", "Ni", "Ni", "Ni", "Ni", "Ni", "Ni", "Ni", "Ni"], "cartesian_positions_angstrom": [[-0.339, 1.488, -13.528], [-1.625, 5.401, -13.762], [-0.469, 7.38, -13.445], [-3.51, 10.264, -13.134], [-5.593, 6.496, -12.942], [1.871, 6.901, -13.019], [-3.111, 7.558, -12.771], [-1.231, 9.704, -13.021], [-3.816, 4.812, -13.047], [0.49, 4.731, -12.32], [-5.927, 4.204, -12.128], [0.988, 9.011, -12.422], [-1.963, 3.565, -12.429], [3.497, 7.48, -11.253], [-4.899, 9.123, -11.377], [-1.85, 5.787, -11.305], [-0.799, 7.973, -11.258], [-6.647, 6.08, -10.942], [-2.454, 9.682, -10.988], [-4.373, 5.85, -10.898], [-1.15, 1.92, -10.884], [-3.959, 3.156, -10.684], [1.351, 7.493, -10.432], [-1.278, 3.978, -9.637], [-6.265, 4.101, -9.65], [-0.094, 5.91, -9.706], [1.4, 4.079, -9.63], [-2.732, 5.665, -9.17], [2.807, 5.824, -9.18], [-3.521, 7.872, -9.626], [-2.332, 1.847, -8.92], [-5.097, 5.868, -8.8], [-1.965, 9.487, -8.855], [-0.097, 7.989, -8.503], [0.085, 2.03, -8.012], [2.054, 7.548, -7.677], [-2.1, 7.408, -7.658], [-1.976, 3.852, -7.494], [-5.699, 7.797, -7.455], [-5.788, 3.716, -7.456], [0.043, 7.661, -6.215], [-3.859, 3.842, -6.124], [-3.811, 7.703, -6.081], [-7.705, 3.84, -6.097], [-0.012, 3.878, -6.084], [0.0, 9.616, -4.76], [-3.846, 5.77, -4.76], [-3.846, 9.616, -4.76], [0.0, 1.923, -4.76], [0.0, 5.77, -4.76], [1.923, 5.77, -3.4], [-1.923, 1.923, -3.4], [-1.923, 5.77, -3.4], [-1.923, 9.616, -3.4], [-5.77, 5.77, -3.4], [1.923, 7.693, -2.04], [-1.923, 3.846, -2.04], [-1.923, 7.693, -2.04], [-5.77, 3.846, -2.04], [-5.77, 7.693, -2.04], [-3.846, 7.693, -0.68], [-7.693, 3.846, -0.68], [0.0, 3.846, -0.68], [0.0, 7.693, -0.68], [-3.846, 3.846, -0.68], [-3.846, 9.616, 0.68], [0.0, 1.923, 0.68], [0.0, 5.77, 0.68], [0.0, 9.616, 0.68], [-3.846, 5.77, 0.68], [-1.923, 5.77, 2.04], [-1.923, 9.616, 2.04], [-5.77, 5.77, 2.04], [1.923, 5.77, 2.04], [-1.923, 1.923, 2.04], [-1.923, 7.693, 3.4], [-5.77, 3.846, 3.4], [-5.77, 7.693, 3.4], [1.923, 7.693, 3.4], [-1.923, 3.846, 3.4], [0.0, 3.846, 4.76], [0.0, 7.693, 4.76], [-3.846, 3.846, 4.76], [-3.846, 7.693, 4.76], [-3.846, 11.539, 4.76], [-0.045, 5.773, 6.117], [0.012, 9.617, 6.084], [-3.841, 5.77, 6.086], [-3.81, 9.633, 6.151], [0.007, 1.897, 6.154], [1.887, 5.837, 7.442], [-1.978, 5.776, 7.484], [-1.97, 1.918, 7.488], [-5.709, 5.68, 7.479], [-1.82, 9.618, 7.514], [1.892, 3.847, 8.726], [-2.001, 3.847, 8.854], [1.756, 7.737, 8.884], [-1.96, 7.666, 8.897], [-5.452, 3.786, 8.994], [-3.805, 9.998, 9.42], [0.161, 1.598, 9.589], [-0.082, 4.541, 9.991], [-4.012, 7.462, 10.184], [-0.152, 7.0, 10.275], [-3.48, 4.097, 10.636], [1.528, 3.396, 11.084], [1.809, 7.887, 11.152], [-5.417, 3.31, 11.325], [-4.776, 9.262, 11.642], [-3.93, 5.98, 11.779], [-3.604, 1.831, 11.834], [-3.798, 11.409, 11.921], [-1.748, 5.623, 11.968], [-2.42, 8.524, 12.077], [0.782, 5.197, 12.232], [-0.891, 2.753, 12.264], [-0.169, 7.272, 12.562], [-5.975, 5.3, 12.754], [-2.46, 1.278, 13.728], [1.104, 3.546, 13.822], [-0.874, 9.307, 13.929], [-0.7, 5.034, 13.862], [-4.46, 7.018, 13.84], [-2.263, 6.716, 13.911], [-6.309, 3.186, 13.886], [-0.192, 0.864, 14.02], [-3.517, 4.148, 13.926], [2.244, 6.32, 14.211], [-3.061, 8.777, 14.775], [-1.019, 2.895, 14.9], [-0.592, 7.408, 15.97], [-6.302, 5.621, 15.974], [-5.061, 8.153, 15.858], [-3.133, 2.338, 15.85], [-1.556, 0.726, 15.927], [-3.621, 6.359, 15.865], [0.362, 4.645, 15.916], [-5.25, 3.186, 15.792], [-3.685, 10.678, 16.065], [-1.922, 4.855, 15.901], [1.816, 6.291, 16.936], [-3.678, 4.145, 17.368], [-3.403, 8.737, 17.976], [-1.197, 3.01, 17.661], [-0.259, 5.563, 18.092], [-5.948, 3.8, 18.069], [-4.74, 1.895, 17.577], [1.449, 4.055, 17.897], [-2.427, 6.148, 17.828], [-0.528, 0.306, 18.008], [1.064, 8.381, 17.979], [-4.709, 6.173, 17.991], [-1.015, 7.685, 18.827], [0.843, 1.995, 19.03]]}, "structure_relaxed_in_r2scan": {"lattice_angstrom": [[3.846, 7.693, 0.0], [-7.693, 3.846, 0.0], [-1.699, -2.782, 33.087]], "species": ["Sc", "Ni", "Ni", "Ni", "Ni", "Ni", "Sc", "Ni", "Ni", "Sc", "Ni", "Ni", "Si", "Si", "Ni", "Ni", "Si", "Si", "Ni", "Ni", "Ni", "Sc", "Ni", "Ni", "Ni", "Si", "Ni", "Si", "Si", "Ni", "Si", "Si", "Si", "Ni", "Sc", "Si", "Si", "Si", "Si", "Si", "Si", "Si", "Si", "Si", "Si", "Si", "Si", "Si", "Si", "Si", "Si", "Si", "Si", "Si", "Si", "Si", "Si", "Si", "Si", "Si", "Si", "Si", "Si", "Si", "Si", "Si", "Si", "Si", "Si", "Si", "Si", "Si", "Si", "Si", "Si", "Si", "Si", "Si", "Si", "Si", "Si", "Si", "Si", "Si", "Si", "Si", "Si", "Si", "Si", "Si", "Si", "Si", "Si", "Si", "Si", "Si", "Si", "Si", "Si", "Si", "Sc", "Sc", "Si", "Si", "Si", "Si", "Ni", "Ni", "Ni", "Ni", "Ni", "Si", "Si", "Si", "Sc", "Si", "Sc", "Ni", "Ni", "Ni", "Ni", "Ni", "Ni", "Si", "Ni", "Si", "Ni", "Sc", "Sc", "Ni", "Ni", "Sc", "Sc", "Ni", "Ni", "Ni", "Ni", "Ni", "Ni", "Ni", "Ni", "Ni", "Ni", "Sc", "Sc", "Ni", "Ni", "Ni", "Ni", "Ni", "Ni", "Ni", "Ni", "Ni", "Ni"], "cartesian_positions_angstrom": [[-0.353, 1.436, -13.528], [-1.63, 5.492, -13.74], [-0.474, 7.433, -13.585], [-3.546, 10.262, -13.12], [-5.599, 6.489, -12.938], [1.832, 6.892, -13.029], [-3.15, 7.558, -12.734], [-1.279, 9.693, -13.073], [-3.826, 4.803, -13.024], [0.47, 4.715, -12.328], [-5.942, 4.202, -12.138], [0.966, 9.0, -12.452], [-1.953, 3.551, -12.554], [3.512, 7.484, -11.207], [-4.919, 9.133, -11.377], [-1.872, 5.724, -11.296], [-0.777, 7.91, -11.374], [-6.674, 6.044, -10.924], [-2.414, 9.639, -10.996], [-4.383, 5.864, -10.886], [-1.196, 1.961, -10.932], [-3.917, 3.162, -10.761], [1.336, 7.473, -10.445], [-1.256, 3.968, -9.61], [-6.222, 4.077, -9.64], [-0.096, 5.909, -9.718], [1.408, 4.045, -9.64], [-2.738, 5.645, -9.164], [2.772, 5.82, -9.169], [-3.53, 7.89, -9.588], [-2.349, 1.855, -8.938], [-5.083, 5.854, -8.773], [-1.928, 9.479, -8.861], [-0.073, 7.963, -8.447], [0.079, 2.02, -8.043], [2.057, 7.547, -7.688], [-2.09, 7.384, -7.658], [-1.97, 3.843, -7.491], [-5.719, 7.801, -7.467], [-5.78, 3.697, -7.451], [0.046, 7.658, -6.191], [-3.859, 3.842, -6.124], [-3.815, 7.704, -6.104], [-7.711, 3.837, -6.091], [-0.02, 3.882, -6.074], [0.0, 9.616, -4.76], [-3.846, 5.77, -4.76], [-3.846, 9.616, -4.76], [0.0, 1.923, -4.76], [0.0, 5.77, -4.76], [1.923, 5.77, -3.4], [-1.923, 1.923, -3.4], [-1.923, 5.77, -3.4], [-1.923, 9.616, -3.4], [-5.77, 5.77, -3.4], [1.923, 7.693, -2.04], [-1.923, 3.846, -2.04], [-1.923, 7.693, -2.04], [-5.77, 3.846, -2.04], [-5.77, 7.693, -2.04], [-3.846, 7.693, -0.68], [-7.693, 3.846, -0.68], [0.0, 3.846, -0.68], [0.0, 7.693, -0.68], [-3.846, 3.846, -0.68], [-3.846, 9.616, 0.68], [0.0, 1.923, 0.68], [0.0, 5.77, 0.68], [0.0, 9.616, 0.68], [-3.846, 5.77, 0.68], [-1.923, 5.77, 2.04], [-1.923, 9.616, 2.04], [-5.77, 5.77, 2.04], [1.923, 5.77, 2.04], [-1.923, 1.923, 2.04], [-1.923, 7.693, 3.4], [-5.77, 3.846, 3.4], [-5.77, 7.693, 3.4], [1.923, 7.693, 3.4], [-1.923, 3.846, 3.4], [0.0, 3.846, 4.76], [0.0, 7.693, 4.76], [-3.846, 3.846, 4.76], [-3.846, 7.693, 4.76], [-3.846, 11.539, 4.76], [-0.057, 5.771, 6.113], [0.002, 9.618, 6.078], [-3.838, 5.772, 6.086], [-3.814, 9.632, 6.142], [0.002, 1.901, 6.148], [1.872, 5.835, 7.424], [-1.984, 5.784, 7.497], [-1.982, 1.914, 7.471], [-5.706, 5.692, 7.472], [-1.826, 9.638, 7.506], [1.893, 3.855, 8.732], [-2.027, 3.839, 8.852], [1.74, 7.728, 8.856], [-1.974, 7.68, 8.918], [-5.435, 3.812, 8.985], [-3.794, 10.01, 9.424], [0.11, 1.634, 9.545], [-0.088, 4.521, 9.991], [-4.033, 7.501, 10.21], [-0.142, 6.964, 10.262], [-3.441, 4.041, 10.702], [1.528, 3.382, 11.083], [1.831, 7.884, 11.099], [-5.45, 3.301, 11.258], [-4.746, 9.265, 11.703], [-3.903, 5.985, 11.77], [-3.563, 1.839, 11.85], [-3.802, 11.451, 11.941], [-1.729, 5.58, 11.991], [-2.362, 8.491, 12.028], [0.819, 5.168, 12.238], [-0.891, 2.751, 12.301], [-0.128, 7.251, 12.547], [-5.925, 5.258, 12.79], [-2.468, 1.273, 13.788], [1.114, 3.512, 13.847], [-0.873, 9.303, 13.891], [-0.632, 5.071, 13.899], [-4.443, 7.045, 13.819], [-2.25, 6.708, 13.897], [-6.303, 3.189, 13.871], [-0.197, 0.866, 14.049], [-3.526, 4.161, 13.969], [2.23, 6.324, 14.216], [-3.044, 8.774, 14.78], [-1.02, 2.902, 14.923], [-0.597, 7.451, 15.989], [-6.26, 5.577, 15.984], [-5.046, 8.165, 15.89], [-3.122, 2.37, 15.875], [-1.569, 0.733, 15.979], [-3.634, 6.365, 15.845], [0.385, 4.627, 15.938], [-5.305, 3.018, 15.822], [-3.724, 10.673, 16.061], [-1.892, 4.888, 15.906], [1.814, 6.3, 16.966], [-3.722, 4.192, 17.285], [-3.381, 8.795, 17.976], [-1.187, 3.004, 17.67], [-0.277, 5.56, 18.068], [-5.91, 3.79, 18.117], [-4.645, 1.911, 17.659], [1.453, 4.061, 17.93], [-2.439, 6.208, 17.775], [-0.48, 0.296, 18.024], [1.125, 8.395, 18.147], [-4.696, 6.198, 18.034], [-1.048, 7.68, 18.82], [0.844, 1.996, 19.068]]}}, {"contact_face": "(10-10)", "contact_strains_percent": [-0.4, -5.8], "area_angstrom2": 103.6, "formula": "Ni97Sc20Si127", "electron_barrier_eV": 0.36, "hole_barrier_eV": 0.76, "interface_energy_J_per_m2": -0.99, "rough_electron_barriers_at_the_semiconductors_upper_and_lower_faces_from_the_field_in_its_middle_eV": [0.49, 0.23], "depth_of_the_deepest_atom_whose_bonding_differs_from_the_bulks_angstrom": 4.1, "k_mesh": [4, 2, 1], "largest_force_eV_per_angstrom": 0.068, "relaxation_settled": true, "thickest_mixed_layer_angstrom": 3.4, "contact_atoms": 117, "contact_atoms_over_3.6_angstrom_from_the_semiconductors": 53, "structure_from_the_learned_potential": {"lattice_angstrom": [[3.846, 7.693, 0.0], [-11.539, 3.846, 0.0], [1.75, -3.603, 36.656]], "species": ["Sc", "Sc", "Sc", "Sc", "Sc", "Sc", "Ni", "Ni", "Ni", "Ni", "Ni", "Ni", "Si", "Si", "Si", "Ni", "Si", "Si", "Ni", "Si", "Ni", "Ni", "Si", "Ni", "Ni", "Ni", "Ni", "Ni", "Ni", "Ni", "Si", "Si", "Ni", "Ni", "Si", "Si", "Si", "Si", "Si", "Si", "Sc", "Si", "Si", "Si", "Si", "Si", "Si", "Si", "Si", "Si", "Si", "Si", "Si", "Si", "Si", "Si", "Si", "Si", "Si", "Si", "Si", "Si", "Si", "Si", "Si", "Si", "Si", "Si", "Si", "Si", "Si", "Si", "Si", "Si", "Si", "Si", "Si", "Si", "Si", "Si", "Si", "Si", "Si", "Si", "Si", "Si", "Si", "Si", "Si", "Si", "Si", "Si", "Si", "Si", "Si", "Si", "Si", "Si", "Si", "Si", "Si", "Si", "Si", "Si", "Si", "Si", "Si", "Si", "Si", "Si", "Si", "Si", "Si", "Si", "Si", "Si", "Si", "Si", "Si", "Si", "Si", "Si", "Si", "Si", "Si", "Si", "Si", "Si", "Si", "Si", "Si", "Si", "Si", "Si", "Si", "Si", "Si", "Si", "Si", "Sc", "Si", "Si", "Ni", "Si", "Ni", "Si", "Ni", "Si", "Si", "Ni", "Ni", "Ni", "Ni", "Ni", "Ni", "Ni", "Ni", "Ni", "Si", "Si", "Ni", "Ni", "Si", "Ni", "Si", "Si", "Si", "Ni", "Ni", "Ni", "Si", "Si", "Ni", "Ni", "Ni", "Ni", "Ni", "Ni", "Sc", "Sc", "Sc", "Sc", "Sc", "Sc", "Ni", "Ni", "Ni", "Ni", "Ni", "Ni", "Ni", "Ni", "Ni", "Ni", "Ni", "Ni", "Ni", "Ni", "Ni", "Ni", "Ni", "Ni", "Ni", "Ni", "Ni", "Ni", "Ni", "Ni", "Sc", "Sc", "Sc", "Sc", "Sc", "Sc", "Ni", "Ni", "Ni", "Ni", "Ni", "Ni", "Ni", "Ni", "Ni", "Ni", "Ni", "Ni", "Ni", "Ni", "Ni", "Ni", "Ni", "Ni", "Ni", "Ni", "Ni", "Ni", "Ni", "Ni", "Ni", "Ni", "Ni", "Ni", "Ni", "Ni"], "cartesian_positions_angstrom": [[-7.978, 3.667, -14.311], [-4.323, 5.547, -14.146], [-1.359, 7.604, -14.103], [-1.838, 1.711, -14.1], [-7.328, 9.499, -14.107], [1.388, 3.548, -13.986], [-7.426, 6.457, -14.047], [-10.566, 4.464, -14.052], [1.654, 6.693, -13.834], [-1.718, 4.642, -13.82], [-4.507, 2.77, -13.734], [-4.095, 8.502, -13.718], [-5.893, 7.532, -12.926], [-0.005, 5.711, -12.776], [-2.486, 9.725, -12.584], [-8.881, 5.44, -12.395], [-2.926, 3.697, -12.184], [-6.601, 5.173, -12.421], [3.034, 7.305, -12.005], [-10.04, 3.526, -12.079], [0.303, 1.677, -12.086], [0.572, 7.82, -11.762], [-3.648, 7.452, -11.736], [-7.819, 7.548, -11.662], [-0.571, 3.862, -11.604], [-5.042, 3.734, -11.437], [-2.086, 5.812, -11.514], [-7.767, 3.487, -11.488], [-5.536, 9.118, -11.34], [1.696, 5.259, -11.282], [-1.669, 1.71, -11.193], [-9.977, 6.887, -10.965], [-5.625, 6.534, -10.877], [-1.7, 8.21, -10.862], [-7.695, 9.508, -10.633], [-3.949, 2.003, -10.363], [-0.135, 6.192, -10.3], [-3.905, 5.296, -10.24], [-7.707, 5.56, -10.258], [-3.634, 9.489, -10.136], [0.063, 0.412, -9.5], [1.916, 5.785, -8.99], [-5.796, 9.531, -8.976], [-1.976, 5.715, -8.928], [-2.106, 1.983, -8.835], [-9.448, 5.931, -8.745], [-5.783, 5.765, -8.754], [-1.842, 9.486, -8.723], [1.866, 7.69, -7.557], [-9.571, 3.828, -7.548], [-1.881, 3.86, -7.495], [-5.805, 7.714, -7.452], [-5.734, 3.806, -7.487], [-1.959, 7.574, -7.44], [1.969, 3.978, -7.443], [-0.004, 0.004, -6.178], [0.025, 3.853, -6.124], [-7.669, 3.836, -6.136], [-7.69, 7.718, -6.078], [-0.016, 7.664, -6.121], [-3.816, 3.852, -6.123], [-3.874, 7.694, -6.102], [0.0, 1.923, -4.76], [0.0, 5.77, -4.76], [-7.693, 5.77, -4.76], [-7.693, 9.616, -4.76], [-3.846, 1.923, -4.76], [-3.846, 5.77, -4.76], [-3.846, 9.616, -4.76], [-5.77, 9.616, -3.4], [-9.616, 5.77, -3.4], [-5.77, 1.923, -3.4], [-5.77, 5.77, -3.4], [1.923, 5.77, -3.4], [-1.923, 1.923, -3.4], [-1.923, 5.77, -3.4], [-9.616, 3.846, -2.04], [-9.616, 7.693, -2.04], [-5.77, 3.846, -2.04], [-5.77, 7.693, -2.04], [1.923, 7.693, -2.04], [-1.923, 3.846, -2.04], [-1.923, 7.693, -2.04], [-3.846, 7.693, -0.68], [-7.693, 3.846, -0.68], [0.0, 7.693, -0.68], [-3.846, 3.846, -0.68], [-7.693, 7.693, -0.68], [0.0, 0.0, -0.68], [0.0, 3.846, -0.68], [-3.846, 9.616, 0.68], [-7.693, 5.77, 0.68], [-3.846, 1.923, 0.68], [-3.846, 5.77, 0.68], [-7.693, 9.616, 0.68], [0.0, 1.923, 0.68], [0.0, 5.77, 0.68], [-1.923, 5.77, 2.04], [-5.77, 1.923, 2.04], [1.923, 5.77, 2.04], [-1.923, 1.923, 2.04], [-5.77, 5.77, 2.04], [-5.77, 9.616, 2.04], [-9.616, 5.77, 2.04], [-1.923, 7.693, 3.4], [-5.77, 3.846, 3.4], [1.923, 7.693, 3.4], [-1.923, 3.846, 3.4], [-5.77, 7.693, 3.4], [-9.616, 3.846, 3.4], [-9.616, 7.693, 3.4], [0.0, 3.846, 4.76], [0.0, 7.693, 4.76], [-7.693, 7.693, 4.76], [0.0, 0.0, 4.76], [-3.846, 3.846, 4.76], [-3.846, 7.693, 4.76], [-7.693, 3.846, 4.76], [0.014, 5.758, 6.135], [-3.844, 1.922, 6.112], [-7.691, 9.623, 6.118], [-0.012, 1.923, 6.133], [-3.867, 5.777, 6.104], [-3.825, 9.616, 6.166], [-7.706, 5.765, 6.086], [-5.797, 5.748, 7.442], [-1.947, 5.705, 7.453], [-9.61, 5.789, 7.452], [-5.778, 9.645, 7.492], [1.938, 5.831, 7.52], [-1.95, 1.841, 7.518], [-1.864, 9.579, 7.55], [-5.826, 7.679, 8.774], [-2.227, 3.773, 8.772], [-9.527, 7.736, 8.774], [-9.633, 3.896, 8.85], [-5.749, 3.889, 8.878], [-1.68, 7.557, 8.882], [1.83, 7.672, 8.988], [-4.004, 1.909, 10.159], [-3.93, 7.073, 10.093], [-0.046, 0.834, 10.104], [-1.821, 5.4, 10.118], [-7.651, 4.022, 10.253], [0.162, 6.782, 10.284], [-7.718, 7.582, 10.32], [-10.009, 6.44, 10.515], [-4.053, 4.63, 10.491], [0.132, 4.331, 10.685], [-5.693, 8.574, 10.874], [-8.015, 9.966, 10.917], [-2.008, 7.704, 11.052], [-9.731, 3.999, 11.153], [1.878, 8.132, 11.276], [-5.482, 6.176, 11.698], [-7.838, 5.706, 11.791], [-0.445, 2.311, 11.978], [-7.909, 2.648, 12.058], [-1.953, 3.906, 12.126], [1.527, 6.011, 12.16], [-8.856, 7.982, 12.26], [-3.153, 5.991, 12.28], [-3.883, 8.133, 12.313], [-5.632, 1.88, 12.422], [-0.132, 8.027, 12.373], [-6.323, 4.151, 12.47], [3.716, 7.748, 12.534], [-0.735, 5.793, 12.499], [-4.121, 3.785, 12.608], [-6.348, 9.92, 12.723], [-9.855, 5.888, 12.8], [-6.652, 7.676, 13.03], [0.78, 6.911, 14.158], [-4.847, 8.803, 14.205], [-8.303, 6.691, 14.244], [-2.324, 4.787, 14.199], [0.22, 1.187, 14.33], [-5.778, 3.145, 14.366], [-2.554, 1.998, 14.229], [0.456, 4.0, 14.399], [-2.066, 7.751, 14.452], [-5.03, 5.818, 14.453], [-8.559, 3.888, 14.473], [-8.072, 9.622, 14.591], [-6.519, 7.706, 15.465], [-0.79, 5.862, 15.643], [-9.773, 5.872, 15.868], [-3.398, 9.731, 15.801], [-3.936, 3.82, 15.627], [2.373, 7.837, 15.682], [-10.76, 3.91, 16.398], [-4.988, 1.982, 16.39], [1.44, 5.859, 16.357], [-7.494, 5.844, 16.368], [-4.313, 7.748, 16.359], [-1.712, 3.926, 16.365], [-5.663, 9.638, 16.423], [0.163, 7.78, 16.359], [-8.742, 7.789, 16.427], [-6.208, 3.922, 16.527], [-3.034, 5.807, 16.341], [-0.471, 1.996, 16.493], [-7.894, 9.744, 17.216], [-2.064, 7.735, 17.133], [0.515, 3.925, 17.134], [-8.506, 3.921, 17.121], [-5.283, 5.859, 17.155], [-2.73, 2.031, 17.06], [2.376, 7.817, 18.499], [-3.366, 9.696, 18.465], [-0.781, 5.847, 18.515], [-9.776, 5.847, 18.558], [-6.595, 7.781, 18.428], [-3.997, 3.916, 18.481], [-6.265, 10.692, 18.518], [-0.411, 8.713, 18.475], [2.053, 4.912, 18.522], [-6.959, 4.969, 18.52], [-3.641, 6.731, 18.461], [-1.158, 3.02, 18.521], [-7.891, 9.719, 19.878], [-2.062, 7.773, 19.778], [0.468, 3.939, 19.86], [-8.491, 3.915, 19.89], [-5.291, 5.843, 19.842], [-2.717, 2.059, 19.906], [-0.463, 2.043, 20.654], [-6.236, 3.933, 20.548], [0.182, 7.778, 20.6], [-8.853, 7.742, 20.605], [-5.66, 9.714, 20.601], [-3.025, 5.866, 20.612], [-10.72, 3.962, 20.639], [-4.968, 2.024, 20.508], [1.416, 5.825, 20.697], [-7.57, 5.81, 20.697], [-4.358, 7.787, 20.436], [-1.726, 4.0, 20.672], [2.443, 7.75, 21.2], [-3.437, 9.722, 21.156], [-0.779, 5.965, 21.558], [-9.772, 5.833, 21.502], [-6.611, 7.773, 21.159], [-3.993, 3.964, 21.387]]}, "structure_relaxed_in_r2scan": {"lattice_angstrom": [[3.846, 7.693, 0.0], [-11.539, 3.846, 0.0], [1.767, -3.607, 36.693]], "species": ["Sc", "Sc", "Sc", "Sc", "Sc", "Sc", "Ni", "Ni", "Ni", "Ni", "Ni", "Ni", "Si", "Si", "Si", "Ni", "Si", "Si", "Ni", "Si", "Ni", "Ni", "Si", "Ni", "Ni", "Ni", "Ni", "Ni", "Ni", "Ni", "Si", "Si", "Ni", "Ni", "Si", "Si", "Si", "Si", "Si", "Si", "Sc", "Si", "Si", "Si", "Si", "Si", "Si", "Si", "Si", "Si", "Si", "Si", "Si", "Si", "Si", "Si", "Si", "Si", "Si", "Si", "Si", "Si", "Si", "Si", "Si", "Si", "Si", "Si", "Si", "Si", "Si", "Si", "Si", "Si", "Si", "Si", "Si", "Si", "Si", "Si", "Si", "Si", "Si", "Si", "Si", "Si", "Si", "Si", "Si", "Si", "Si", "Si", "Si", "Si", "Si", "Si", "Si", "Si", "Si", "Si", "Si", "Si", "Si", "Si", "Si", "Si", "Si", "Si", "Si", "Si", "Si", "Si", "Si", "Si", "Si", "Si", "Si", "Si", "Si", "Si", "Si", "Si", "Si", "Si", "Si", "Si", "Si", "Si", "Si", "Si", "Si", "Si", "Si", "Si", "Si", "Si", "Si", "Si", "Si", "Sc", "Si", "Si", "Ni", "Si", "Ni", "Si", "Ni", "Si", "Si", "Ni", "Ni", "Ni", "Ni", "Ni", "Ni", "Ni", "Ni", "Ni", "Si", "Si", "Ni", "Ni", "Si", "Ni", "Si", "Si", "Si", "Ni", "Ni", "Ni", "Si", "Si", "Ni", "Ni", "Ni", "Ni", "Ni", "Ni", "Sc", "Sc", "Sc", "Sc", "Sc", "Sc", "Ni", "Ni", "Ni", "Ni", "Ni", "Ni", "Ni", "Ni", "Ni", "Ni", "Ni", "Ni", "Ni", "Ni", "Ni", "Ni", "Ni", "Ni", "Ni", "Ni", "Ni", "Ni", "Ni", "Ni", "Sc", "Sc", "Sc", "Sc", "Sc", "Sc", "Ni", "Ni", "Ni", "Ni", "Ni", "Ni", "Ni", "Ni", "Ni", "Ni", "Ni", "Ni", "Ni", "Ni", "Ni", "Ni", "Ni", "Ni", "Ni", "Ni", "Ni", "Ni", "Ni", "Ni", "Ni", "Ni", "Ni", "Ni", "Ni", "Ni"], "cartesian_positions_angstrom": [[-8.022, 3.658, -14.336], [-4.295, 5.546, -14.105], [-1.4, 7.599, -14.084], [-1.84, 1.704, -14.128], [-7.361, 9.477, -14.103], [1.361, 3.54, -13.974], [-7.453, 6.461, -14.072], [-10.582, 4.487, -14.084], [1.63, 6.691, -13.852], [-1.688, 4.653, -13.822], [-4.499, 2.747, -13.72], [-4.091, 8.471, -13.732], [-5.903, 7.511, -12.928], [0.001, 5.73, -12.738], [-2.52, 9.778, -12.636], [-8.891, 5.432, -12.41], [-2.901, 3.714, -12.195], [-6.614, 5.152, -12.46], [2.978, 7.275, -11.989], [-10.082, 3.507, -12.113], [0.288, 1.641, -12.068], [0.505, 7.877, -11.795], [-3.658, 7.475, -11.726], [-7.814, 7.52, -11.644], [-0.582, 3.849, -11.62], [-5.012, 3.744, -11.454], [-2.055, 5.86, -11.493], [-7.798, 3.482, -11.494], [-5.572, 9.093, -11.319], [1.685, 5.206, -11.274], [-1.678, 1.706, -11.188], [-9.987, 6.854, -10.955], [-5.617, 6.453, -10.912], [-1.735, 8.358, -10.89], [-7.722, 9.507, -10.623], [-3.907, 2.039, -10.347], [-0.089, 6.269, -10.27], [-3.878, 5.284, -10.233], [-7.7, 5.51, -10.26], [-3.668, 9.489, -10.142], [0.075, 0.421, -9.518], [1.921, 5.792, -8.987], [-5.828, 9.532, -8.968], [-1.938, 5.727, -8.927], [-2.094, 1.984, -8.811], [-9.436, 5.921, -8.738], [-5.76, 5.781, -8.759], [-1.869, 9.484, -8.727], [1.864, 7.684, -7.536], [-9.562, 3.821, -7.53], [-1.869, 3.873, -7.492], [-5.806, 7.724, -7.446], [-5.722, 3.811, -7.505], [-1.968, 7.576, -7.437], [1.971, 3.976, -7.438], [-0.004, -0.0, -6.17], [0.03, 3.853, -6.115], [-7.652, 3.836, -6.138], [-7.69, 7.716, -6.074], [-0.024, 7.663, -6.115], [-3.809, 3.856, -6.126], [-3.877, 7.695, -6.096], [0.0, 1.923, -4.76], [0.0, 5.77, -4.76], [-7.693, 5.77, -4.76], [-7.693, 9.616, -4.76], [-3.846, 1.923, -4.76], [-3.846, 5.77, -4.76], [-3.846, 9.616, -4.76], [-5.77, 9.616, -3.4], [-9.616, 5.77, -3.4], [-5.77, 1.923, -3.4], [-5.77, 5.77, -3.4], [1.923, 5.77, -3.4], [-1.923, 1.923, -3.4], [-1.923, 5.77, -3.4], [-9.616, 3.846, -2.04], [-9.616, 7.693, -2.04], [-5.77, 3.846, -2.04], [-5.77, 7.693, -2.04], [1.923, 7.693, -2.04], [-1.923, 3.846, -2.04], [-1.923, 7.693, -2.04], [-3.846, 7.693, -0.68], [-7.693, 3.846, -0.68], [0.0, 7.693, -0.68], [-3.846, 3.846, -0.68], [-7.693, 7.693, -0.68], [0.0, 0.0, -0.68], [0.0, 3.846, -0.68], [-3.846, 9.616, 0.68], [-7.693, 5.77, 0.68], [-3.846, 1.923, 0.68], [-3.846, 5.77, 0.68], [-7.693, 9.616, 0.68], [0.0, 1.923, 0.68], [0.0, 5.77, 0.68], [-1.923, 5.77, 2.04], [-5.77, 1.923, 2.04], [1.923, 5.77, 2.04], [-1.923, 1.923, 2.04], [-5.77, 5.77, 2.04], [-5.77, 9.616, 2.04], [-9.616, 5.77, 2.04], [-1.923, 7.693, 3.4], [-5.77, 3.846, 3.4], [1.923, 7.693, 3.4], [-1.923, 3.846, 3.4], [-5.77, 7.693, 3.4], [-9.616, 3.846, 3.4], [-9.616, 7.693, 3.4], [0.0, 3.846, 4.76], [0.0, 7.693, 4.76], [-7.693, 7.693, 4.76], [0.0, 0.0, 4.76], [-3.846, 3.846, 4.76], [-3.846, 7.693, 4.76], [-7.693, 3.846, 4.76], [0.01, 5.763, 6.129], [-3.84, 1.927, 6.12], [-7.692, 9.621, 6.117], [-0.006, 1.915, 6.126], [-3.868, 5.782, 6.097], [-3.827, 9.618, 6.168], [-7.697, 5.762, 6.073], [-5.798, 5.751, 7.438], [-1.95, 5.729, 7.435], [-9.598, 5.76, 7.427], [-5.78, 9.648, 7.496], [1.937, 5.824, 7.507], [-1.939, 1.824, 7.522], [-1.863, 9.562, 7.557], [-5.824, 7.68, 8.774], [-2.247, 3.788, 8.721], [-9.516, 7.704, 8.724], [-9.622, 3.894, 8.854], [-5.755, 3.9, 8.88], [-1.655, 7.55, 8.897], [1.821, 7.653, 8.998], [-3.983, 1.906, 10.158], [-3.918, 7.065, 10.085], [-0.034, 0.852, 10.096], [-1.855, 5.355, 10.152], [-7.642, 4.022, 10.263], [0.144, 6.79, 10.293], [-7.752, 7.63, 10.317], [-10.03, 6.482, 10.503], [-4.076, 4.635, 10.497], [0.113, 4.357, 10.673], [-5.71, 8.544, 10.875], [-7.981, 9.984, 10.925], [-2.018, 7.69, 11.076], [-9.698, 4.061, 11.184], [1.898, 8.114, 11.279], [-5.482, 6.18, 11.695], [-7.825, 5.753, 11.773], [-0.448, 2.332, 11.984], [-7.894, 2.604, 12.046], [-1.951, 3.921, 12.147], [1.509, 6.014, 12.146], [-8.9, 7.981, 12.266], [-3.174, 5.964, 12.273], [-3.922, 8.089, 12.321], [-5.602, 1.896, 12.385], [-0.111, 8.035, 12.372], [-6.344, 4.156, 12.453], [3.752, 7.771, 12.532], [-0.765, 5.827, 12.542], [-4.127, 3.776, 12.62], [-6.343, 9.915, 12.694], [-9.852, 5.9, 12.792], [-6.68, 7.696, 13.003], [0.777, 6.897, 14.16], [-4.874, 8.783, 14.211], [-8.291, 6.694, 14.243], [-2.335, 4.804, 14.21], [0.183, 1.229, 14.33], [-5.782, 3.121, 14.356], [-2.566, 1.993, 14.232], [0.466, 3.998, 14.385], [-2.061, 7.775, 14.431], [-5.054, 5.829, 14.427], [-8.592, 3.856, 14.428], [-8.076, 9.623, 14.571], [-6.531, 7.711, 15.49], [-0.79, 5.863, 15.647], [-9.778, 5.87, 15.853], [-3.404, 9.726, 15.796], [-3.949, 3.835, 15.642], [2.375, 7.835, 15.674], [-10.759, 3.902, 16.374], [-4.988, 1.981, 16.385], [1.438, 5.858, 16.363], [-7.498, 5.836, 16.372], [-4.308, 7.744, 16.369], [-1.708, 3.924, 16.369], [-5.669, 9.637, 16.422], [0.168, 7.784, 16.363], [-8.743, 7.781, 16.447], [-6.218, 3.921, 16.51], [-3.029, 5.812, 16.346], [-0.469, 1.987, 16.528], [-7.895, 9.744, 17.218], [-2.055, 7.731, 17.135], [0.515, 3.924, 17.146], [-8.512, 3.918, 17.107], [-5.279, 5.847, 17.148], [-2.735, 2.037, 17.062], [2.374, 7.82, 18.516], [-3.367, 9.698, 18.466], [-0.775, 5.845, 18.526], [-9.778, 5.847, 18.574], [-6.599, 7.78, 18.434], [-4.0, 3.912, 18.492], [-6.272, 10.704, 18.52], [-0.408, 8.724, 18.483], [2.05, 4.917, 18.536], [-6.964, 4.96, 18.52], [-3.646, 6.74, 18.465], [-1.162, 3.015, 18.542], [-7.888, 9.718, 19.894], [-2.063, 7.775, 19.787], [0.471, 3.938, 19.884], [-8.487, 3.905, 19.907], [-5.296, 5.842, 19.849], [-2.715, 2.061, 19.943], [-0.461, 2.045, 20.677], [-6.232, 3.936, 20.558], [0.184, 7.773, 20.597], [-8.847, 7.742, 20.623], [-5.666, 9.712, 20.614], [-3.029, 5.859, 20.61], [-10.72, 3.965, 20.649], [-4.966, 2.021, 20.523], [1.422, 5.828, 20.708], [-7.574, 5.801, 20.706], [-4.361, 7.787, 20.439], [-1.726, 4.003, 20.69], [2.446, 7.752, 21.257], [-3.438, 9.726, 21.158], [-0.772, 5.968, 21.577], [-9.77, 5.835, 21.526], [-6.599, 7.753, 21.172], [-3.988, 3.955, 21.414]]}}], "notes_on_the_results": {"notes": ["at electron barriers under 0.11 eV the Fermi level is inside r²SCAN's own conduction band, whose electrons may hold the barrier up", "in all of its cells the two crystals have mixed, so the interface isn't abrupt: the barrier there is that of the mixed layer found, and not of the contact's own crystal and face, and the interface energy includes the heat of that reaction, as far as this thin cell and short search let it go", "the search could add or remove atoms at the chemical potentials given, as if from a reservoir, and the interface energy includes what that gained; had the two crystals been their only source, with pure elements left over, the same cells would give −0.88 J/m², or less if those elements reacted in turn", "the learned potential has no spin; in r²SCAN the moments were started parallel, and some may have turned over; no other start was tried, though another order may lie lower, and the real crystal may be antiferromagnetic or nonmagnetic"]}, "run_times": ["structure search with the learned potential PET-MAD, 4 runs (133 to 244 atoms): 891 to 1,096 s each on 16 vCPUs (AMD EPYC, Intel Xeon).", "r²SCAN relaxation in our DFT code, 2 runs (133 to 155 atoms): 253 to 523 s each on 16 vCPUs (AMD EPYC, Intel Xeon).", "r²SCAN single point in our DFT code (133 atoms): 3,095 s on 16 vCPUs (AMD EPYC).", "r²SCAN single point in our DFT code (155 atoms): 447 s on 16 vCPUs (AMD EPYC).", "r²SCAN relaxation in our DFT code (244 atoms): 352 s on 60 vCPUs (AMD EPYC).", "r²SCAN single point in our DFT code (244 atoms): 388 s on 60 vCPUs (AMD EPYC).", "r²SCAN relaxation of the bulk contact, strained and unstrained, in our DFT code, 3 runs (6 atoms): 95 to 558 s each on 4 vCPUs (AMD EPYC, Intel Xeon)."]}